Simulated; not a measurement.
{"formula": "Cs2CoFeS4", "space_group": "Fddd", "property": "lattice thermal conductivity", "of": {"temperature_K": 600}, "method": {"name": "the phonons' Boltzmann equation with three-phonon, four-phonon and isotope scattering but none by electrons or spins, and wave-like tunnelling between branches, on forces from r²SCAN+rVV10", "program": "The DFT code, phono3py 4.13 and FourPhonon 1.3, with our own scripts for the force constants", "known_error": "In our tests near 300 K, some in PBEsol, crystals that were too anharmonic for this method or had imaginary modes came out at 0.3 to 4 times the measured value."}, "notes": ["The crystal is taken as perfectly ordered, and any mixing of its elements on one kind of site, as in a solid solution, would usually lower the conductivity, and greatly if their masses differ widely.", "The supercells' electrons are smeared by 0.2 eV, which weakens any anomaly that comes from the Fermi surface.", "Wavevectors q are in the reciprocal axes of the conventional cell.", "The remaining notes are on the crystal's structure and ground state.", "Without a U, r²SCAN+rVV10 can turn an insulating sulfide or selenide with moments into a metal, as r²SCAN did GaV₄S₈ in our tests, though most such metals had no gap in HSE06 either.", "r²SCAN+rVV10 can give a metal moments that are too large, or that the real one lacks, and can choose the wrong order."], "caution": "Some of these results are doubtful; see the notes after them.", "values": {"conductivity_W_per_m_K": null}, "structure": {"origin_choice": 2, "cell": {"a": 5.474, "b": 13.691, "c": 24.159}, "sites": [["Cs", "16g", 0.125, 0.125, 0.4483], ["Co", "8a", 0.125, 0.125, 0.125], ["Fe", "8b", 0.125, 0.125, 0.625], ["S", "32h", 0.1273, 0.2842, 0.9252]], "relaxed_in": "r²SCAN+rVV10", "starting_structure": "a calculated one from the Alexandria database"}, "ground_state": {"method": "r²SCAN+rVV10", "program": "dft", "energy_above_hull_meV_per_atom": 13, "magnetic_order": "ferrimagnetic", "kind_of_order_is_decided_in_this_method": false}, "notes_on_the_results": {"notes": ["The conductivity isn't settled, since in displacements as large as thermal motion's at 600 K the cubic forces are 34.1% of the harmonic ones, and we trust force constants of the lattice at rest only up to 30%. Its phonons' widths are on average 7.4% of their frequencies. The fitted force constants give no imaginary phonon.", "The solution itself came to 0.68 W/(m K), as a mean over directions. That and the figures below may be far off, and count as no values. In our tests, crystals that were too anharmonic mostly came out at 0.4 to 0.9 times their measured conductivities, but CuI at 4 times. The force constants were fitted to the forces in 86 randomly displaced supercells, without the long-range forces of Born charges, which need a gap.", "By direction, the solution came to 1.35 W/(m K) along a, 0.43 along b and 0.25 along c.", "The forces are those of the ferrimagnetic state that was calculated, at 0 K. Heat that the spins carry is left out, and so is their scattering of phonons. That scattering would lower the lattice's part, above all where the spins are disordered. In r²SCAN+rVV10 the crystal has no gap, or one of under 0.1 eV. Heat that electrons carry, which is most of a good metal's, is left out, and so is their scattering of phonons. In our test, InAs, InSb and black phosphorus, whose calculated gaps are under 0.1 eV, came within 13% of their measured conductivities. Cu, TiC and θ-TaN came within 15% of the lattice's part in published calculations that have that scattering, but W was 4 times as high. Al was about 2 to 3.5 times as high as published even without it. TiN, HfN, TaC and NbC, which were checked for their high values, were 4 to 9 times as high as published lattice parts.", "The heat capacity is 1.43 MJ/(m³ K). In displacements as large as classical thermal motion's, the cubic forces are 34% of the harmonic ones. The strongest bonds set that figure, which says little of a loosely held atom. Over all the modes, most of which carry little heat, the phonons' widths are on average 7.4% of their frequencies. Four-phonon collisions make 18% of the scattering of those that carry the heat.", "Half of the heat is carried by phonons below 39 cm⁻¹, and nine tenths below 171, in a spectrum that reaches 387 and whose widest gap runs from 207 to 250. Half is carried by free paths of over 3.4 nm, in modes that hold 2.9% of the heat capacity. Half is carried by phonons that are faster than 1.9 km/s, and half by those that live longer than 2.2 ps. These medians follow whichever modes still carry the heat, so more scattering can raise them. Those figures are of the mean over directions. In the worst one, half of the heat is carried by modes that hold 0.27% of the heat capacity, and the carriers' velocities have a median component that way of 1.1 km/s, and their lifetimes a median of 3.5 ps. In the best, those are 3.7%, 1.9 km/s and 0.91 ps.", "By frequency, in steps of 20 cm⁻¹ from zero, the shares of the heat are 20, 31, 13, 3, 5, 6, 6, 5, 5 and 3%, with 5% above 200. By branch, counted from the lowest at each wavevector, the first 6 carry 15, 17, 13, 9, 5 and 2%, and the other 42 together 38%.", "These are the 8 modes with the largest shares of the heat on this mesh of 660 wavevectors, each with its number of equivalent wavevectors, its frequency, speed and lifetime, and their joint share: branch 3 at q = (0, 1/5, 0), ×2, 13 cm⁻¹, 2.7 km/s, 35 ps, 2.4%; branch 4 at q = (1/11, 1/5, 1/3), ×8, 29 cm⁻¹, 3.5 km/s, 4.9 ps, 1.8%; branch 2 at q = (1/11, 1/5, 0), ×4, 13 cm⁻¹, 2.0 km/s, 26 ps, 1.8%; branch 3 at q = (1/11, 0, 1/3), ×4, 23 cm⁻¹, 3.6 km/s, 7.8 ps, 1.8%; branch 3 at q = (1/11, 0, 0), ×2, 22 cm⁻¹, 3.8 km/s, 9.2 ps, 1.6%; branch 4 at q = (1/11, 1/5, 0), ×4, 28 cm⁻¹, 3.7 km/s, 5.7 ps, 1.4%; branch 1 at q = (1/11, 1/5, 1/3), ×8, 12 cm⁻¹, 1.7 km/s, 14 ps, 1.2%; branch 1 at q = (1/11, 1/5, 2/3), ×8, 15 cm⁻¹, 2.0 km/s, 11 ps, 1.1%. The modes nearest Γ also stand for the longer waves that the mesh misses, so their shares, and those of the lowest frequencies, depend on the mesh. The four-phonon rates are sampled at random, so the lifetime and share of a mode that is scattered mostly that way can be far off.", "It would be 20% higher without four-phonon scattering, the same with one isotope of each element, and 3% lower by relaxation times, which treat every collision as resisting the flow. Tunnelling between modes gives 22% of it, or 0.15 W/(m K), which is left out of the shares of the heat above. Our own correction for the longest sound waves, which phono3py's mesh samples poorly, gives 6% of the conductivity. In grains of 100 nm, whose walls scatter every phonon, it is 0.63 W/(m K), or 93% as much. That includes 0.15 W/(m K) of tunnelling, which was calculated again with the walls' scattering added to the modes' widths. Of the heat in those grains, tunnelling aside, half is carried below 43 cm⁻¹ and nine tenths below 171, and the lowest three branches carry 42%. With tunnelling, the conductivity within such a grain is 1.27 W/(m K) along a, 0.38 along b and 0.24 along c. Tunnelling isn't calculated again for the mean values without four-phonon scattering and with one isotope of each element, but is held at 0.15 W/(m K).", "By the fitted force constants, the lowest optical mode at Γ is 13 cm⁻¹, moving the atoms mostly along a, with 49% of its kinetic energy on Cs, 30% on S and 11% on Fe; and the lowest mode of the waves that double the cell, at the zone-boundary point q = (0, 0, 1), is 7 cm⁻¹, with 50% of its kinetic energy on Cs, 27% on S, 12% on Co and 11% on Fe. Under 40 cm⁻¹ the fit can be off by tens of cm⁻¹, and can hide a weak instability. A mode can be low because its atoms are heavy, so these shares needn't show which atom is held most loosely.", "At 600 K its phonons are strongly damped. Heat then also shifts their frequencies, which is left out, and can change the value by a third or more.", "Its harmonic spectrum, by frozen waves, has a mode of 686i cm⁻¹ at q = (1/2, 1/2, 1/2). Harmonic force constants are symmetric, but those from this crystal's frozen waves depart from that by up to 9.2 eV/Å², where under 0.01 is usual. So the waves' forces are unsound, perhaps because the electrons didn't keep one state as the atoms moved, and they don't show whether the crystal would distort. The same may have spoilt the numbers here. r²SCAN can invent an imaginary mode in a magnetic metal: in our test it gave a stable ferromagnet (hcp Co) a large one, in two programs. In those waves only one wavevector has an imaginary mode, as in that test, so it may well be invented, and the same error may be in the other modes.", "The remaining notes are on the crystal's structure and ground state.", "The magnetic order is undecided, since the lowest states are too close to rank with confidence."]}, "run_times": {"this_property": ["Drawing of randomly displaced supercells: 1 s on 4 vCPUs (Intel Xeon).", "r²SCAN+rVV10 single point, 90 runs (spin-polarised): from 56 s (80 atoms, 8 k-points) to 15 min (80 atoms, 24 k-points) on 16 vCPUs, summing to 8.6 h.", "phono3py and FourPhonon, phonon Boltzmann transport with three-phonon scattering and randomly sampled four-phonon processes, after a fit of force constants to given forces (16 atoms, 660 three-phonon q-points): 6.8 min on 16 vCPUs (AMD EPYC).", "Together these used 140 vCPU-hours."]}}